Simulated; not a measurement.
{"formula": "K2Cr2VS6", "space_group": "C2/m", "property": "band gap", "method": {"name": "HSE06, without phonons or spin–orbit coupling", "program": "dft", "known_error": "In our tests on 44 magnetic insulators of 3d metals, HSE06 missed the measured gap, mostly an edge of absorption, by 0.7 eV on average, and was usually too wide."}, "notes": ["The least direct gap is taken within one spin.", "HSE06 can open a false gap in a magnetic chalcogenide, pnictide or intermetallic compound of V, Cr, Fe, Co or Ni that is really a metal, or make a real gap far too wide: in one of our tests three times the measured one.", "Coordinates of k are in the reciprocal axes of the conventional cell.", "The remaining notes are on the crystal's structure and ground state.", "r²SCAN can choose the wrong magnetic order, or give one to a crystal that really has none."], "caution": "The crystal's structure or ground state is in some doubt; see the notes after the results.", "structure": {"cell": {"a": 6.132, "b": 10.495, "c": 7.651, "beta": 105.45}, "sites": [["K", "4g", 0, 0.1671, 0], ["Cr", "4h", 0, 0.3314, 0.5], ["V", "2c", 0, 0, 0.5], ["S", "4i", 0.2759, 0, 0.3236], ["S", "8j", 0.2278, 0.164, 0.6784]], "relaxed_in": "r²SCAN", "starting_structure": "a calculated one from the Alexandria database"}, "values": {"band_gap_eV": 0.91, "gap_type": "indirect", "valence_top_at": "Γ", "conduction_bottom_at": "zone-boundary point k = (0, 1, 0)", "least_direct_gap_eV": 0.96, "least_direct_gap_at": "Γ"}, "ground_state": {"method": "r²SCAN", "program": "dft", "energy_above_hull_meV_per_atom": 43, "band_gap_eV": 0.09, "magnetic_order": "ferromagnetic", "kind_of_order_is_decided_in_this_method": false}, "notes_on_the_results": {"notes": ["Both edges belong to the majority spin.", "The remaining notes are on the crystal's structure and ground state.", "The magnetic order is undecided, since the lowest states are too close to rank with confidence.", "Calculated moments can open a gap as narrow as this crystal's in one that is really a metal, as r²SCAN's do in TaSe₂, though a real gap may also be wider."]}, "run_times": {"this_property": ["HSE06 single point with band energies, 3 runs (11 atoms, 30 k-points, spin-polarised): from 31 s (bands at 5 k-points) to 56 s (bands at 6 k-points) on 16 vCPUs (Intel Xeon), summing to 2.0 min.", "PBEsol+U single point, 6 runs (11 atoms, 12 k-points, spin-polarised): 9 to 30 s each on 4 vCPUs (Intel Xeon), summing to 2.1 min.", "PBEsol+U search for the lowest filling of the orbitals (11 atoms, 12 k-points, spin-polarised, light settings): 60 s on 4 vCPUs (Intel Xeon).", "Together these used 45 vCPU-minutes."]}}